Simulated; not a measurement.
{"formula": "Sc3AgAl2", "space_group": "P4/mmm", "property": "orbital make-up of the electronic states", "method": {"name": "r²SCAN, with Löwdin's projections of the states", "program": "our DFT code", "known_error": "In our tests on 61 crystals, our DFT code and VASP agreed within 0.05 eV on a centre and 1 point on a share nine times in ten, but another choice of orbitals often changes a share by 10 to 60% of itself, and typically moves a centre by 0.1 eV, or by 0.3 for an early metal's d and 0.7 for a metal's p."}, "notes": ["Our DFT code projects the states on free atoms' orbitals, made orthogonal by Löwdin's method, and our own script averages over energy, so counts and shares are approximate.", "A shell's centre is the mean energy of the middle 80% of its filled states, over all its element's atoms, and its marks are the means around their 10% and 90% points. Its count includes its share of the bonds, so a formally empty shell has one too.", "Energies are from the Fermi level, and states are counted down to −12 eV, or −17 for Sc 3d and Al 3p. A shell may have gaps between its marks, so its centre is a mean and needn't be a level. Weight in a distant band can pull a mark far out, and the centre too.", "Densities of states are of both spins, and are converged to about 5%, except beside narrow peaks and in dips. Those at the Fermi level are averaged over about 0.1 eV, so beside a steep edge they take in its tail.", "The rest of the states lies in shells that aren't named, such as most elements' outer s, or in no orbital, as between the atoms. Most metals' empty p shells aren't projected on, so their neighbours' counts and shares take in part of that weight.", "The d shell of Sc is wide enough to take in part of the neighbours' states, so its weight in the filled states and at the Fermi level can be too high."], "structure": {"cell": {"a": 3.273, "c": 10.957}, "sites": [["Sc", "1a", 0, 0, 0], ["Sc", "2g", 0, 0, 0.3328], ["Ag", "1d", 0.5, 0.5, 0.5], ["Al", "2h", 0.5, 0.5, 0.1682]], "relaxed_in": "r²SCAN", "starting_structure": "a calculated one from the Alexandria database"}, "values": {"filled_shells": {"Sc 3d": {"electrons_per_atom": 1.9, "centre_eV": -1.72, "lower_mark_eV": -4.9, "upper_mark_eV": -0.2}, "Ag 4d": {"electrons_per_atom": 9.7, "centre_eV": -5.3, "lower_mark_eV": -5.8, "upper_mark_eV": -4.6}, "Al 3p": {"electrons_per_atom": 2.5, "centre_eV": -2.5, "lower_mark_eV": -5.6, "upper_mark_eV": -0.7}}, "states_at_the_fermi_level_per_eV_per_atom": 0.67, "mean_states_per_eV_per_atom_in_ranges_from_the_fermi_level": {"−1.5 to 0 eV": 0.55, "−0.3 to 0 eV": 0.61, "0 to 0.3 eV": 0.6, "0 to 1.5 eV": 0.99}, "shares_at_the_fermi_level_percent": {"Sc 3d": 75, "Al 3p": 10, "Ag 4d": 3, "the rest": 12}, "states_at_the_fermi_level_per_eV_per_atom_of_its_element": {"Sc 3d": 1.0, "Ag 4d": 0.11, "Al 3p": 0.21}}, "ground_state": {"method": "r²SCAN", "program": "our DFT code", "energy_above_hull_meV_per_atom": 10, "magnetic_order": "none"}, "notes_on_the_results": {"notes": ["Within 1.5 eV of the Fermi level the density of states, per eV and atom and averaged over about 0.1 eV, is highest (1.44) at the upper end of that range. Within 1.5 eV of the Fermi level it is lowest (0.44) at −1.40 eV."]}, "run_times": {"this_property": ["Our DFT code, r²SCAN single point with density of states (6 atoms, 484 k-points, 2,400-point k-mesh for the density of states): 20 s on 4 vCPUs (AMD EPYC)."]}}